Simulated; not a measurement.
{"formula": "SrRhIrSn2", "space_group": "P4/nmm", "property": "Mössbauer parameters", "of": {"nucleus": "193Ir"}, "method": {"name": "r²SCAN", "program": "dft", "known_error": "These runs use's own PAW data, which differ from the ground state's."}, "notes": ["Spin–orbit coupling is left out, which can move the gradients at and beside Ir and Sn. In our tests it moved some heavy elements' by next to nothing, and Bi's in Bi₂Se₃ by over half."], "structure": {"origin_choice": 2, "cell": {"a": 4.502, "c": 10.92}, "sites": [["Sr", "2c", 0.25, 0.25, 0.2428], ["Rh", "2c", 0.25, 0.25, 0.6291], ["Ir", "2a", 0.75, 0.25, 0], ["Sn", "2b", 0.75, 0.25, 0.5], ["Sn", "2c", 0.25, 0.25, 0.8719]], "relaxed_in": "r²SCAN", "starting_structure": "a calculated one from the Open Quantum Materials Database"}, "values": {"sites": {"Ir": {"isomer_shift_mm_per_s": -0.76, "quadrupole_splitting_mm_per_s": 0.89, "Vzz_1e21_V_per_m2": 5.77, "asymmetry": 0, "Vzz_axis": "along c"}}}, "ground_state": {"method": "r²SCAN", "program": "dft", "energy_above_hull_meV_per_atom": 30, "magnetic_order": "none"}, "notes_on_the_results": {"notes": ["The parameters are for atoms at rest. Velocities are for the γ ray of 73 keV. The splitting has the sign of eQVzz, for the ground level's tabulated quadrupole moment Q of +751 mb (Stone, IAEA, INDC(NDS)-0833, 2021).", "By Löwdin's projections in the DFT code, Ir's d orbitals hold 8.20 electrons, and dxy + dx²−y² − (dxz + dyz)/2 − dz² is −0.22, with z along the axis of Vzz. These counts move charge from anions to cations, so they compare only between sites with like neighbours, and to about 0.03 electron. A positive imbalance makes Vzz more positive, but uneven p orbitals, which aren't counted, often outweigh it.", "The isomer shift is against Ir metal, from the density at the nucleus by a straight line that is fitted to the measured shifts of 7 sites. So few sites make the known error itself unsure, and five of them are complex ions, which we calculated in salts of our own choice.", "The remaining notes are on the crystal's structure and ground state.", "The crystal lies 30 meV per atom above another structure of this formula, one from OQMD in space group P4/nmm too but with its atoms arranged differently."]}, "run_times": {"this_property": ["r²SCAN single point with electric field gradients (10 atoms, 1,690 k-points): 52 s on 4 vCPUs (Intel Xeon).", "r²SCAN single point with electric field gradients on a coarser k-mesh as a check (10 atoms, 784 k-points): 70 s on 4 vCPUs (Intel Xeon).", "r²SCAN single point (10 atoms, 384 k-points): 14 s on 4 vCPUs (AMD EPYC).", "Together these used 9.1 vCPU-minutes."]}}